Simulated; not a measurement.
{"film": "amorphous In–Zn oxide (In:Zn = 5:1)", "defect": "one added F", "series": "Added F atoms in amorphous In–Zn oxide (In:Zn = 5:1), from site to site", "method": "Plane-wave PAW DFT in our DFT code, at the one k-point (¼, ¼, ¼) and at the film's own fixed lattice. r²SCAN found the structures, with the middle of a smooth cutoff at 330 eV in the searches and then at 540 eV. HSE06, DD-PBE0 and HISS are single points at those structures, at 510 eV. DD-PBE0 has 1/ε∞ = 0.244 of exact exchange, by the film's calculated ε∞, and HISS is a double range-separated hybrid. An even number of electrons was relaxed without spin, and then tested for a lower magnetic state in r²SCAN, but not in the hybrids. \"HSE06, relaxed\" is no single point, but has each structure converged again in HSE06. At each charge DFT relaxed starting structures about the site. Where a first round of those gave a form of the wanted sort, with an even number of electrons, a learned potential proposed more. The lowest form of that sort was taken, which needn't be the lowest in the cell. Where hops were searched, it then settled, step by step, into any lower minimum that it reaches with its charge kept, either over less than 0.2 eV or, if that minimum is no hop away, by a way no higher than its lowest hop. The film wasn't annealed about it. Only the ion F⁻ was searched, between the film's atoms or in the place of an O that it pushes out. The first starts lay within about 3.5 Å of the chosen O, and were followed wherever they relaxed to. A formation energy has the Fermi level at the same method's conduction edge, counts F from ½F₂ at rest, and has Kumagai and Oba's correction for a charge's images. The edges are from a 2×2×2 mesh through Γ. Electrons that spread over more than a quarter of the atoms are the band's, and give no value. Atoms' charges and spins, lengths and harmonic wavenumbers are r²SCAN's, the last with all but the defect's own atoms held. A free energy adds the ideal gases, those atoms' modes and an O₂'s spin states, less the chosen O's three modes for each O of the film that those atoms include or replace, and no other change in the film's vibrations or edges. To see whether the glass itself had relaxed, each of r²SCAN's forms was undone and relaxed, which can miss a gain. A form one hop away wasn't, and may include one. It's the end of a hop that was recorded, and others may end lower. In, Ga and Zn count as bonded to O, F or N within 2.65, 2.35 and 2.5 Å, and to Cl within 0.35 more. Two anions are bonded within 2.1 Å, or 2.3 with Cl. A metal's count of O leaves out an added O₂. Its bond to O is broken or made if it passes that length by 0.15 Å on both sides. Coordinates are in Å from the middle of the defect's anions, or from the O that has most of a lone hole, as are a form's distances to the chosen site and to other forms. The film's change leaves out any atom that is added or taken out, with its bonds.", "film's_making": "The film is modelled by 7 cubic, periodic and stoichiometric cells of 174 atoms, with no surface and no hydrogen of their own. A learned potential cooled each from a melt, at 30 K/ps from 1,900 to 700 K, at no pressure. Most compositions were cooled more slowly, but those like this one then tend to crystallise. 1 more of this film's cells was dropped for beginning to crystallise. r²SCAN relaxed the cells to zero pressure, though a cube keeps a shear stress of about 1 GPa, and aged them: it put a vacancy (neutral, and +2) or a proton at each O, or a hydride beside each metal atom, relaxed, undid that and relaxed again, and kept any form that was over 0.04 eV lower with no O–O or metal–metal bond. A wider search can still find lower ones. A sputtered or ALD film isn't made so, and its structure may differ.", "known_errors": "At 30 sites of ten such defects in three compositions, r²SCAN's search was repeated with up to twice the starts and other random shakes. Of their 55 forms, 51 kept their energy within 0.05 eV. The other four differed by 0.3 to 0.5 eV (20 to 35% of r²SCAN's mean gap), two each way, so a search can miss a lower form. In cells four times as large, relaxed again in r²SCAN at the lower cutoff and with no new search, 55 formation energies moved by 0.13 eV, and 39 levels by 0.12 (root mean squares; both about 9% of that gap). Those of charged added O, of two holes and of two trapped electrons moved by up to 0.5. At the same structures, 16 r²SCAN levels differed in VASP by 0.04 eV, and 47 formation energies by 0.08 (root mean squares; 3 and 6% of that gap).", "lab_check": "No energy or level of this defect in an amorphous film was compared with a measurement, so those and their trends with composition are unchecked. In crystals, the enthalpies of making ZnF₂ and GaF₃ from their metals' oxides and F₂, with O₂ given off, were compared with measured ones, at 298 K and with r²SCAN's harmonic modes. HSE06's were 2.5% off (0.05 eV for each F; a root mean square), within our bar of 0.2 eV, r²SCAN's and DD-PBE0's 3%, and HISS's 6%. HSE06's gap of amorphous InGaZnO₄ is 21% under measured ones, and DD-PBE0's and HISS's are 8 to 9% over.", "cell": {"atoms": "In60 Zn12 O102", "side_Å": 13.24, "film's_density_g/cm³": 6.63}, "site": "cell 5, site 113, an O that was chosen at random, apart from its cell's others, though its defect then led to a lower form of the cell", "cell's_gap_eV": {"r²SCAN": 0.83, "HSE06": 1.88, "DD-PBE0": 2.51, "HISS": 2.76, "HSE06, relaxed": 1.95}, "calculated_static_permittivity_in_the_correction": 15.4, "charges": [{"charge": "−1", "starting_structures": "54", "it_is": "a fluoride ion", "its_anions": [{"atom": "F", "its_metals_(and_how_many_O_each_has)": "In at 2.23 Å (5 O), In at 2.28 Å (5 O)", "Bader_charge_e": -0.82}], "from_the_chosen_site_Å": 4.96, "film's_change": {"furthest_move": "O by 1.04 Å", "move_over_0.5_Å": "2 O", "bonds_broken": "1 Zn–O", "bonds_made": "2 Zn–O"}, "atoms_within_3.5_Å_xyz": "F 0.00 0.00 0.00; In -1.83 1.15 0.51; In 0.19 -2.23 0.44; Zn -0.13 1.37 -2.22; O -0.54 -2.07 -1.57; O 1.42 -1.33 1.88; O -2.02 0.91 -1.61; O -0.88 1.05 2.42; O 1.45 2.07 -1.30; In 2.80 0.82 -0.19; In 1.14 0.47 2.88; O 2.16 1.67 1.55; In 1.40 -1.63 -2.41; O -3.06 -0.52 1.33; O -1.42 -2.55 1.82; In -2.43 -1.04 -2.27", "its_own_atoms'_wavenumbers_cm⁻¹": [311, 241, 193], "formation_energy_eV": {"r²SCAN": -3.19, "HSE06": -3.09, "DD-PBE0": -3.37, "HISS": -3.76, "HSE06, relaxed": -3.11}, "of_which_the_images'_correction_in_r²SCAN_eV": 0.07, "to_add_for_a_free_energy_eV": {"against": "1 bar of F₂", "100 °C": 0.31}}], "notes": ["Adding this defect and undoing it lowered the cell by 0.36 eV in r²SCAN, so the search began again from the lower cell, in which the chosen O may have moved, and all values are counted from that.", "At charge −1, the film doesn't go back once the defect is undone, but in r²SCAN stays 0.07 eV over where it began."], "note_on_the_runs": "A run of rough relaxations has up to four, with the time of all and the steps of the longest.", "run_times": ["rough r²SCAN relaxations of a search, in our DFT code, 48 runs (174 to 175 atoms): 69 to 1,307 s each on 4 vCPUs (AMD EPYC, Intel Xeon).", "relaxations with a learned potential, and not DFT, 3 runs (175 atoms): 7 to 8 s each on one shared H100.", "r²SCAN relaxation and single point, in our DFT code, 7 runs (174 to 175 atoms): 179 to 425 s each on 8 vCPUs (AMD EPYC, Intel Xeon).", "single points in HSE06, DD-PBE0, HISS, with the search for lower states, in our DFT code (175 atoms): 4,594 s on 16 vCPUs (Intel Xeon).", "HSE06 relaxation and single point, in our DFT code, 3 runs (174 to 175 atoms): 27 to 30 s each on one H100.", "r²SCAN force constants by finite differences, in our DFT code, 4 runs (174 to 175 atoms): 240 to 417 s each on 8 vCPUs (AMD EPYC, Intel Xeon).", "the molecule F₂ in each method, with its modes, in our DFT code (2 atoms): 262 s on 8 vCPUs (AMD EPYC 9755).", "single points in HSE06, DD-PBE0, HISS, with the search for lower states, in our DFT code, 2 runs (174 to 175 atoms): 43 to 49 s each on one H100.", "rough r²SCAN relaxations of a search, in our DFT code (174 atoms): 108 s on 8 vCPUs (AMD EPYC).", "single points in r²SCAN, HSE06, DD-PBE0, HISS, with the search for lower states, in our DFT code (174 atoms): 154 s on one H100.", "single points in HSE06, with the search for lower states, in our DFT code (174 atoms): 42 s on one H100."]}